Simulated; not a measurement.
{"formula": "NiAl", "space_group": "C2/m", "property": "electric field gradients and quadrupole couplings", "method": {"name": "r²SCAN", "program": "our DFT code", "known_error": "In our tests on 74 crystals, 83 quadrupole couplings of various elements lay typically 10% from the measured ones, and within 25% four times in five, though small ones can be far off."}, "notes": ["The gradients are for atoms at rest. Vzz is the tensor's principal value of largest size. A coupling is the size of eQVzz/h, for the isotope's tabulated quadrupole moment Q (Stone, IAEA, INDC(NDS)-0833, 2021). A site's number counts its element's sites in the structure's order."], "caution": "Some of these results are doubtful; see the notes after them.", "structure": {"cell": {"a": 11.518, "b": 3.953, "c": 6.59, "beta": 122.67}, "sites": [["Ni", "2a", 0, 0, 0], ["Ni", "4i", 0.1017, 0, 0.4444], ["Ni", "4i", 0.2565, 0, 0.2806], ["Al", "2d", 0, 0.5, 0.5], ["Al", "4i", 0.1541, 0, 0.8519], ["Al", "4i", 0.372, 0, 0.7553]], "relaxed_in": "r²SCAN", "starting_structure": "a calculated one from the Alexandria database"}, "values": {"sites": {"Ni1": {"Vzz_1e21_V_per_m2": -4.48, "asymmetry": 0.06, "isotope": "61Ni", "quadrupole_coupling_size_MHz": 17.5, "highest_NQR_line_MHz": 8.78}, "Ni2": {"Vzz_1e21_V_per_m2": 2.53, "asymmetry": 0.98, "isotope": "61Ni", "quadrupole_coupling_size_MHz": 9.91, "highest_NQR_line_MHz": 5.69}, "Ni3": {"Vzz_1e21_V_per_m2": 2.71, "asymmetry": 0.54, "isotope": "61Ni", "quadrupole_coupling_size_MHz": 10.6, "highest_NQR_line_MHz": 5.55}, "Al1": {"Vzz_1e21_V_per_m2": 4.58, "asymmetry": 0.47, "Vzz_axis": "at 77° to its shortest bond (to Ni)", "isotope": "27Al", "quadrupole_coupling_size_MHz": 16.2, "highest_NQR_line_MHz": 4.69}, "Al2": {"Vzz_1e21_V_per_m2": -2.87, "asymmetry": 0.59, "Vzz_axis": "towards a neighbouring Ni", "isotope": "27Al", "quadrupole_coupling_size_MHz": 10.2, "highest_NQR_line_MHz": 2.88}, "Al3": {"Vzz_1e21_V_per_m2": -3.1, "asymmetry": 0.42, "Vzz_axis": "along b", "isotope": "27Al", "quadrupole_coupling_size_MHz": 11.0, "highest_NQR_line_MHz": 3.19}}}, "ground_state": {"method": "r²SCAN", "program": "our DFT code", "energy_above_hull_meV_per_atom": 96, "magnetic_order": "none"}, "notes_on_the_results": {"notes": ["By Löwdin's projections, Al1's p orbital along the axis of Vzz holds 0.62 electrons, and the two across it 0.88 each on average; Al2's p orbital along the axis of Vzz holds 0.89 electrons, and the two across it 0.72 each on average; Al3's p orbital along the axis of Vzz holds 0.94 electrons, and the two across it 0.74 each on average. These counts move charge from anions to cations, so they compare only between sites with like neighbours, and to about 0.03 electron. In our tests such counts followed large changes of a gradient, but not always those of about 10%.", "The gradient at Ni1, Ni2 and Ni3 is less sure than the known error says. In our repeats of gradients over 0.3 × 10²¹ V/m² that passed our other checks, our DFT code's and VASP's sizes differed by over a quarter at 17 of 48 sites of Ni and 12 of 44 of Ir, against 4% of all others.", "At Ni1, Ni2 and Ni3, a coarser mesh of k-points may change the gradient by up to a quarter, or by 0.04 × 10²¹ V/m² where it is small.", "Where the asymmetry is near 1, Vzz's sign and axis say little.", "The remaining notes are on the crystal's structure and ground state.", "The crystal lies 96 meV per atom above another structure of this formula, a measured one (COD 9008802) in space group Pm-3m."]}, "run_times": {"this_property": ["Our DFT code, r²SCAN single point with electric field gradients, 2 runs (10 atoms): 15 s (1,536 k-points) and 46 s (3,430 k-points) on 16 vCPUs.", "Our DFT code, r²SCAN single point (10 atoms, 735 k-points): 31 s on 16 vCPUs (Intel Xeon).", "Together these used 25 vCPU-minutes."]}}